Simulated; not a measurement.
{"formula": "La2RhGe2", "space_group": "C2/m", "property": "optical response and colour of a metal", "method": {"name": "r²SCAN", "program": "dft", "known_error": "In our tests on 21 metals, its reflectance near 633 nm missed the measured one by 4 percentage points in the median, but by 19 to 28 in copper, TiN and AuAl₂, and in an earlier test by 38 in VN."}, "notes": ["The spectrum is that of independent particles, without local fields or spin–orbit coupling. The free electrons' damping isn't calculated, but taken as 0.1 eV. The transitions between bands are smeared by 0.1 eV, and their lifetimes, which would smooth peaks and dips, are left out.", "A reflectance is a flat surface's at normal incidence, and the colour is that of its mirror reflection in daylight. They and ε are means over polarisations. The film is free-standing and has that mean ε, and the sunlight is AM1.5G. The sphere is far smaller than the wavelength, and a value for a range is a mean over photon energy.", "r²SCAN misplaces the f levels of La, so the transitions from or to them are unreliable.", "The lowest plasmon is taken as the first energy at which ε₁ rises through zero with an ε₂ under 2, or under 5 if that zero is sharp. The strongest peak of energy loss can lie far higher. Over 8 eV ε₁ often grazes zero, so the plasmon can be many eV wide, and another zero could have counted. Its energy hasn't been tested against measurement."], "values": {"unscreened_plasma_energy_of_free_electrons_eV": 2.41, "least_unscreened_plasma_energy_over_polarisations_eV": 1.96, "polarisation_of_plasmon_and_onset": "in the direction in which the crystal conducts best", "lowest_plasmon_eV": 13.92, "interband_onset_eV": null, "reflectance_percent": {"450 nm": 47, "550 nm": 48, "633 nm": 45, "650 nm": 46}, "permittivity_at_633_nm": {"ε1": 5.0, "ε2": 16}, "interband_ε2": {"0.5 eV": 42, "0.75 eV": 35, "1 eV": 25, "1.25 eV": 18, "1.5 eV": 19, "2 eV": 16, "3 eV": 12, "5 eV": 8.8}, "colour_CIELAB": {"L*": 74, "a*": -2, "b*": 0, "C*": 2}, "sunlight_absorbed_by_an_opaque_piece_percent": 50, "daylight_through_a_10_nm_film_percent": 27, "width_of_hyperbolic_range_eV": 0.0, "absorption_of_a_small_sphere_in_water_um2_per_um3": {"400 to 700 nm": 15, "700 to 1350 nm": 6.1}, "mean_interband_ε2_from_800_to_2500_nm": 26}, "structure": {"cell": {"a": 11.316, "b": 4.382, "c": 10.751, "beta": 116.6}, "sites": [["La", "4i", 0.0088, 0, 0.337], ["La", "4i", 0.1925, 0, 0.1174], ["Rh", "4i", 0.276, 0, 0.6661], ["Ge", "4i", 0.3302, 0, 0.4439], ["Ge", "4i", 0.4912, 0, 0.1176]], "relaxed_in": "r²SCAN", "starting_structure": "a guess, made by putting other elements into another crystal's structure, and relaxing or resizing it with learned potentials"}, "ground_state": {"method": "r²SCAN", "program": "dft", "energy_above_hull_meV_per_atom": 50, "magnetic_order": "none"}, "notes_on_the_results": {"notes": ["The free electrons' plasma energy is 2.41 eV (2.9 along b, 2.2 nearly perpendicular to the ab plane and 2.0 at 8° from a). The plasmon is given for light polarised in the direction in which the crystal conducts best. That polarisation's ε₁ first rises through zero at 1.28 eV, but with an ε₂ of 17 that is too damped to count as a plasmon. The lowest zero that is sharp, or has little loss, is the plasmon at 13.92 eV.", "For light polarised in the direction in which the crystal conducts best, the ε₂ of the transitions between bands is already over 1 at 0.3 eV, the lowest energy that is looked at, so no onset is given. A clear window, in which it stays under 1 just above the plasmon, is looked for only where the plasmon lies under 5 eV.", "At 633 nm, depending on the polarisation, the reflectance runs from 41 to 51%, a contrast of 9 points by the unrounded values.", "The absorption of a small sphere of it in water has no strong, clear peak between 0.5 and 5 eV, but rises to 58 μm² per μm³ by 5 eV. The sphere's plasmon needs ε₁ near −3.5 and a small ε₂.", "From 0.38 eV to 1.28 eV, ε₁ is negative for one polarisation and positive for another, and that is the widest of several such stretches. But to count as hyperbolic it has to be larger in size than ε₂ in both, and no such range is 0.05 eV wide. Within that stretch it comes nearest at 0.92 eV, where ε is −9.2 + 30i along b and 11 + 28i at 20° from c.", "The remaining notes are on the crystal's structure and ground state.", "Another structure of this formula, one from Alexandria in space group C2/m too but with its atoms arranged differently, lies 34 meV per atom below the crystal."]}, "run_times": {"this_property": ["r²SCAN single point with independent-particle optics (10 atoms, 288 k-points, 144-point k-mesh for the optics, 193 bands, k·p interpolation between the k-points): 46 s on 16 vCPUs (AMD EPYC)."]}}